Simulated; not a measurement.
{"formula": "KGe2Se4", "space_group": "Cm", "property": "spin–orbit splittings at the band edges", "method": {"name": "r²SCAN with spin–orbit coupling", "program": "dft", "known_error": "In our tests on 11 semiconductors with no atom heavier than tellurium, r²SCAN's split-off energies were typically 5% under the measured ones (in Carrier and Wei, arXiv:cond-mat/0403409), while its gaps are usually too narrow, and its spin splittings have had only one test against measurement (Sakano et al., arXiv:1205.3005)."}, "notes": ["The bands, and so the gap, were made self-consistent with spin–orbit coupling, with no atom moved.", "Coordinates of k are in the reciprocal axes of the conventional cell.", "The remaining notes are on the crystal's structure and ground state.", "The gap in r²SCAN+rVV10 is typically 20 to 30% too narrow, by our tests."], "caution": "The crystal's structure or ground state is in some doubt; see the notes after the results.", "values": {"r²SCAN_gap_without_the_coupling_eV": 1.77, "r²SCAN_gap_with_the_coupling_eV": 1.7, "valence_top_at": "near k = (0, 0.67, 0)", "conduction_bottom_at": "near k = (0.41, 0.01, 0.01)", "valence_spin_splitting_meV": 110, "valence_spin_splitting_coefficient_α_eV_Å": 0.64, "conduction_spin_splitting_meV": 22}, "structure": {"cell": {"a": 6.335, "b": 18.186, "c": 7.015, "beta": 96.3}, "sites": [["K", "4b", 0, 0.1533, 0], ["Ge", "2a", 0.4199, 0, 0.57], ["Ge", "2a", 0.4943, 0, 0.0823], ["Ge", "4b", 0.4963, 0.1902, 0.4014], ["Se", "2a", 0.1968, 0, 0.2843], ["Se", "2a", 0.1997, 0, 0.8159], ["Se", "4b", 0.008, 0.3348, 0.0822], ["Se", "4b", 0.1503, 0.196, 0.5133], ["Se", "4b", 0.1744, 0.4031, 0.5974]], "relaxed_in": "r²SCAN+rVV10", "starting_structure": "a guess, made by putting other elements into another crystal's structure, and relaxing or resizing it with learned potentials"}, "ground_state": {"method": "r²SCAN+rVV10", "program": "dft", "energy_above_hull_meV_per_atom": 0, "magnetic_order": "none"}, "notes_on_the_results": {"notes": ["Without the coupling, neither edge is a threefold level that lies clear of the other bands, so no split-off energy is given.", "Spins at the valence edge: the band's two branches lie 112 meV apart. The edge lies 0.115 Å⁻¹ from the zone-boundary point k = (0, 1, 0), where time reversal makes them meet, and 36 meV higher than the band there. Near that point they part by 2αk, with a linear coefficient α of 0.64 eV Å along [0 1 0] and next to nothing across it. The spins keep mostly to one axis, along [0 0 1]. Their component along it makes up 100% of their squared length, with each direction of k weighted by its splitting squared. Rashba's pattern makes up 50% of the spins' squared length, with the same weights.", "Spins at the conduction edge: the band's two branches lie 22 meV apart. The edge lies 0.193 Å⁻¹ from the zone-boundary point k = (0.5, 0.5, 0), where time reversal makes them meet, and 85 meV lower than the band there. That is more than the splitting, so the edge has been moved by something else, and no linear coefficient describes it. Close to that point the band's branches part by 2αk, with α of 0.23 eV Å roughly along [3 1 −3], 0.14 roughly along [3 0 2], and next to nothing at right angles to both, which doesn't count as the edge's.", "The remaining notes are on the crystal's structure and ground state.", "Learned potentials relaxed some other structures of this formula and put them higher, and DFT didn't calculate them, so one may still be lower."]}, "run_times": {"this_property": ["r²SCAN single point (14 atoms, 24 k-points): 19 s on 4 vCPUs (Intel Xeon).", "r²SCAN single point (14 atoms, 108 k-points): 23 s on 16 vCPUs (Intel Xeon).", "r²SCAN single point with band energies, 2 runs (14 atoms, 24 k-points): 24 s (bands at 52 k-points) and 26 s (bands at 68 k-points) on 16 vCPUs (Intel Xeon).", "r²SCAN single point with band energies (14 atoms, 24 k-points, bands at 27 k-points): 55 s on 4 vCPUs (Intel Xeon).", "r²SCAN+SOC single point with band energies (14 atoms, 24 k-points, with a search for the band edges over many further k-points): 1.9 min on 16 vCPUs (Intel Xeon).", "Together these used 55 vCPU-minutes."]}}